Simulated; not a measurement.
{"formula": "BaHfCl6", "space_group": "C2/c", "property": "electric field gradients and quadrupole couplings", "method": {"name": "r²SCAN+rVV10", "program": "dft", "known_error": "In our tests on 74 crystals, 83 quadrupole couplings of various elements lay typically 10% from the measured ones, and within 25% four times in five, though small ones can be far off."}, "notes": ["The gradients are for atoms at rest. Vzz is the tensor's principal value of largest size. A coupling is the size of eQVzz/h, for the isotope's tabulated quadrupole moment Q (Stone, IAEA, INDC(NDS)-0833, 2021). A site's number counts its element's sites in the structure's order.", "Spin–orbit coupling is left out, which can move the gradients at and beside Hf. In our tests it moved some heavy elements' by next to nothing, and Bi's in Bi₂Se₃ by over half.", "The remaining notes are on the crystal's structure and ground state.", "The gap of a halide in r²SCAN+rVV10 is typically 25 to 35% too narrow, by our tests."], "caution": "Some of these results are doubtful; see the notes after them.", "values": {"sites": {"Ba": {"Vzz_1e21_V_per_m2": 5.61, "asymmetry": 0.09, "isotope": "137Ba", "quadrupole_coupling_size_MHz": 32.0, "highest_NQR_line_MHz": 16.0}, "Hf": {"Vzz_1e21_V_per_m2": -8.88, "asymmetry": 0.22, "isotope": "177Hf", "quadrupole_coupling_size_MHz": 724, "highest_NQR_line_MHz": 154}, "Cl1": {"Vzz_1e21_V_per_m2": 5.17, "asymmetry": 0.74, "Vzz_axis": "towards a neighbouring Hf", "isotope": "35Cl", "quadrupole_coupling_size_MHz": 10.2, "highest_NQR_line_MHz": 5.56}, "Cl2": {"Vzz_1e21_V_per_m2": -5.94, "asymmetry": 0.67, "Vzz_axis": "at 89° to its shortest bond (to Hf)", "isotope": "35Cl", "quadrupole_coupling_size_MHz": 11.7, "highest_NQR_line_MHz": 6.29}, "Cl3": {"Vzz_1e21_V_per_m2": 4.5, "asymmetry": 0.86, "Vzz_axis": "towards a neighbouring Hf", "isotope": "35Cl", "quadrupole_coupling_size_MHz": 8.9, "highest_NQR_line_MHz": 4.97}}}, "structure": {"cell": {"a": 9.969, "b": 8.488, "c": 10.71, "beta": 92.08}, "sites": [["Ba", "4e", 0, 0.5247, 0.25], ["Hf", "4c", 0.25, 0.25, 0], ["Cl", "8f", 0.028, 0.1754, 0.9199], ["Cl", "8f", 0.1836, 0.2149, 0.2176], ["Cl", "8f", 0.18, 0.4723, 0.5015]], "relaxed_in": "r²SCAN+rVV10", "starting_structure": "a guess, made by putting other elements into another crystal's structure, and relaxing or resizing it with learned potentials"}, "ground_state": {"method": "r²SCAN+rVV10", "program": "dft", "energy_above_hull_meV_per_atom": 0, "magnetic_order": "none"}, "notes_on_the_results": {"notes": ["By Löwdin's projections, Cl1's p orbital along the axis of Vzz holds 1.75 electrons, and the two across it 1.83 each on average; Cl2's p orbital along the axis of Vzz holds 1.87 electrons, and the two across it 1.77 each on average; Cl3's p orbital along the axis of Vzz holds 1.75 electrons, and the two across it 1.82 each on average. These counts move charge from anions to cations, so they compare only between sites with like neighbours, and to about 0.03 electron. In our tests an imbalance of under 0.2 electron followed the gradient poorly.", "Where the asymmetry is near 1, Vzz's sign and axis say little."]}, "run_times": {"this_property": ["r²SCAN+rVV10 single point with electric field gradients (16 atoms, 96 k-points): 7 s on 16 vCPUs (AMD EPYC).", "r²SCAN+rVV10 single point (16 atoms, 96 k-points): 9 s on 16 vCPUs (AMD EPYC).", "Together these used 4.3 vCPU-minutes."]}}